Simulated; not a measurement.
{"formula": "C5H4AgF3N2O3S", "space_group": "C2/c", "property": "band gap under pressure", "method": {"name": "r²SCAN+rVV10, from cells of slightly less and more volume with the shape and atoms relaxed, at 0 K", "program": "dft", "known_error": "In our tests of r²SCAN on nine mostly stiff crystals without moments, the gap's dE/d ln V was on average 1.0 eV from the measured one and its dE/dP 7 meV per GPa, though a soft crystal's error per GPa can be many times that."}, "notes": ["Its molecules, chains or layers are only weakly bound to one another, so the modulus, and any slope per GPa, is rough.", "The remaining notes are on the crystal's structure and ground state.", "r²SCAN+rVV10 puts Cu's and Ag's filled d levels too high, so such a compound's gap is typically 0.6 to 1.1 eV too narrow, and can close."], "caution": "Some of these results are doubtful; see the notes after them.", "structure": {"cell": {"a": 17.877, "b": 5.166, "c": 18.887, "beta": 92.52}, "sites": [["Ag", "8f", 0.219, 0.1046, 0.2145], ["C", "8f", 0.0403, 0.1917, 0.6308], ["C", "8f", 0.119, 0.1737, 0.4233], ["C", "8f", 0.1313, 0.1959, 0.3513], ["C", "8f", 0.1505, 0.0348, 0.959], ["C", "8f", 0.1919, 0.2082, 0.9201], ["O", "8f", 0.1157, 0.4293, 0.0775], ["O", "8f", 0.134, 0.4777, 0.7049], ["O", "8f", 0.1845, 0.1849, 0.6169], ["N", "8f", 0.1722, 0.0255, 0.3171], ["N", "8f", 0.2021, 0.1781, 0.8514], ["H", "8f", 0.0855, 0.3159, 0.4498], ["H", "8f", 0.1092, 0.3527, 0.3186], ["H", "8f", 0.1434, 0.0679, 0.0147], ["H", "8f", 0.2182, 0.3786, 0.9436], ["S", "8f", 0.1281, 0.3797, 0.6326], ["F", "8f", 0.0178, 0.343, 0.8534], ["F", "8f", 0.0263, 0.0947, 0.5658], ["F", "8f", 0.0439, -0.0033, 0.6771]], "relaxed_in": "r²SCAN+rVV10", "starting_structure": "a measured one from the Crystallography Open Database"}, "values": {"gap_slope_with_pressure_meV_per_GPa": 34.9, "gap_slope_with_log_volume_eV": -0.5, "least_direct_gap_slope_with_log_volume_eV": -0.5, "hydrostatic_bulk_modulus_GPa": 14.2}, "ground_state": {"method": "r²SCAN+rVV10", "program": "dft", "energy_above_hull_meV_per_atom": 325, "band_gap_eV": 1.85, "magnetic_order": "none"}, "notes_on_the_results": {"notes": ["With 2% less and more volume (steps of 0.02 in ln V), and the shape and atoms relaxed, the pressure changes by +0.31 and −0.26 GPa, which is a bulk modulus of 14.2 GPa. Each 1% of volume changes a by 0.62%, b by 0.17% and c by 0.21%, and the angles too.", "The r²SCAN+rVV10 gap changes by +10 meV when squeezed and by −10 meV when stretched, so dE/d ln V is −0.50 eV and dE/dP is 34.9 meV per GPa.", "The gap stays direct, so the least direct gap has nearly the same slope.", "A slope of under 1 eV in the volume is within the method's error, so even its sign is unsure.", "The remaining notes are on the crystal's structure and ground state.", "Its volume ends 9% smaller than in the measured structure from which it began. The calculation leaves out thermal and zero-point expansion."]}, "run_times": {"this_property": ["r²SCAN+rVV10 relaxation in a fixed cell, 9 runs (76 atoms, 48 k-points): from 34 s (1 step) to 5.3 min (10 steps) on 16 vCPUs, summing to 16 min.", "r²SCAN+rVV10 single point with band energies, 3 runs (76 atoms, 15 k-points, bands at 22 k-points): 27 to 39 s each on 16 vCPUs (Intel Xeon), summing to 94 s.", "Together these used 4.8 vCPU-hours."]}}